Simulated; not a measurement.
{"formula": "CoInSn4", "space_group": "C2/c", "property": "relaxed structure and formation energy", "method": {"name": "r²SCAN", "program": "dft", "known_error": "On magnetic metals in our tests, it missed measured formation enthalpies by 0.08 eV per atom and volumes by 2% on average. Its competing phases and elements may have used any of our builds. Put on one zero, their energies agreed within 0.13 meV per atom in nine of ten, but about one magnetic run in fifty ended in another state."}, "notes": ["A learned potential took the relaxation's first steps, and DFT finished it. No distortion of lower symmetry was looked for, except any that an order of spins or orbitals brings, so the crystal may be unstable against one.", "The values with spin–orbit coupling rest on a further run, with no atom moved and the spins started along c. All the others leave it out.", "The hull is built from a list of measured and predicted phases of these elements, in the same method. Most of those were relaxed by a learned potential and then loosely by DFT, which in a few left the potential's cell as it was.", "In our tests the cohesive energies of 22 transition metals missed by 0.4 eV per atom on average, and a compound carries its elements' errors in proportion.", "The states at the Fermi level are averaged over about 0.1 eV.", "A label such as Sn1 counts that element's sites, in the structure's order.", "Our list of phases has no other structure of this formula, so none was compared.", "r²SCAN puts the magnetic metals Cr, Fe and Co too low in energy beside many of their compounds, so one that has been made can seem unstable, most of all where that element is among its competing phases. In our tests, the formation energies of CoSb, Co₂P, Zr₂Co, HfCo₂, FeGe, FeSi and Cr₃Si lay about 0.1 to 0.2 eV per atom above measured ones, but those of Pt's alloys with Cr or Fe (CrPt₃, FePt, FePt₃ and Fe₃Pt) lay about as far below. r²SCAN puts grey tin, the reference for Sn, about 0.1 eV per atom too far below white tin, the metal (against the real difference in Mehl et al., arXiv:2010.07168). So a metal's formation energy can be about 0.1 eV too high for each Sn atom, as our fit to measured intermetallics also finds, with a wide scatter. That changes its energy above the hull only where elemental Sn is a competing phase.", "r²SCAN can give a metal moments that are too large, or that the real one lacks, and can choose the wrong order."], "caution": "Some of these results are doubtful; see the notes after them.", "structure": {"cell": {"a": 9.54, "b": 10.334, "c": 5.79, "beta": 92.28}, "sites": [["Co", "4e", 0, 0.0063, 0.25], ["In", "4e", 0, 0.5499, 0.25], ["Sn", "8f", 0.0973, 0.199, 0.0017], ["Sn", "8f", 0.2181, 0.0957, 0.5209]], "relaxed_in": "r²SCAN", "before_relaxation": {"source": "a calculated one from the Alexandria database", "space_group": "C2/c", "cell": {"a": 9.462, "b": 10.565, "c": 5.796, "beta": 95.97}, "sites": [["Co", "4e", 0, 0.0032, 0.25], ["In", "4e", 0, 0.5597, 0.25], ["Sn", "8f", 0.097, 0.1961, 0.015], ["Sn", "8f", 0.2257, 0.0948, 0.5423]]}}, "values": {"formation_energy_eV_per_atom": 0.116, "energy_above_hull_meV_per_atom": 119, "cohesive_energy_eV_per_atom": 3.25, "band_gap_eV": 0.0, "states_at_fermi_level_per_eV_per_atom": 0.42, "unenhanced_sommerfeld_coefficient_mJ_per_K2_per_mol_of_atoms": 0.99, "density_g_per_cm3": 7.55, "volume_Å3_per_atom": 23.76, "magnetic_order": "ferromagnetic", "kind_of_order_is_decided_in_this_method": false, "net_moment_μB_per_formula_unit": 0.78, "formation_energy_with_spin_orbit_eV_per_atom": 0.12, "band_gap_with_spin_orbit_eV": 0.0, "states_at_fermi_level_with_spin_orbit_per_eV_per_atom": 0.42, "dimensions_of_bonding": 3, "is_polar": false, "nearest_neighbours_Å": {"Co–Sn": 2.65, "In–In": 3.07}, "neighbours": {"Co": "8 Sn (2 at 2.65 and 6 at 2.72 Å) and 2 Co at 2.90 Å", "In": "2 In at 3.07 Å and 6 Sn (2 at 3.10, 2 at 3.20 and 2 at 3.31 Å)", "Sn1": "2 Co at 2.65 and 2.72 Å (65° apart), 1 In at 3.10 Å and 7 Sn at 3.10 to 3.48 Å", "Sn2": "2 Co at 2.72 Å (64° apart), 7 Sn at 3.19 to 3.51 Å and 2 In at 3.20 and 3.31 Å"}, "lowest_mixture_of_other_formulas": [{"formula": "Sn", "share_of_atoms": 0.667}, {"formula": "CoIn3", "space_group": "P4_2/mnm", "share_of_atoms": 0.222, "formation_energy_eV_per_atom": -0.011, "structure_is_from": "the Materials Project"}, {"formula": "Co", "share_of_atoms": 0.111}], "energy_above_that_mixture_meV_per_atom": 119}, "notes_on_the_results": {"notes": ["The formation energy is relative to ferromagnetic fcc Co (lower in r²SCAN than its usual form), tetragonal In and grey Sn.", "The magnetic order is undecided, since the lowest states are too close to rank with confidence."]}, "run_times": {"relaxation_and_ground_state": ["The learned potential PET-OMat, first guess at the structure, which DFT may not use (12 atoms): 7 s on 4 vCPUs (Intel Xeon).", "r²SCAN single point, 2 runs (12 atoms): 13 s (160 k-points, light settings) and 18 s (36 k-points, spin-polarised) on 4 vCPUs (AMD EPYC).", "r²SCAN single point, 17 runs (spin-polarised): from 11 s (12 atoms, 180 k-points, light settings) to 3.0 min (48 atoms, 96 k-points) on 16 vCPUs, summing to 12 min.", "r²SCAN relaxation, 5 runs (spin-polarised): from 42 s (12 atoms, 336 k-points, 5 steps) to 7.8 min (48 atoms, 96 k-points, 5 steps) on 16 vCPUs (AMD EPYC), summing to 14 min.", "r²SCAN single point with band energies (12 atoms, 384 k-points, bands at 222 k-points, spin-polarised): 44 s on 16 vCPUs (AMD EPYC).", "r²SCAN single point with density of states (12 atoms, 64 k-points, 512-point k-mesh for the density of states, spin-polarised): 23 s on 16 vCPUs (AMD EPYC).", "r²SCAN+SOC single point with density of states (12 atoms, 64 k-points, 512-point k-mesh for the density of states): 70 s on 16 vCPUs (AMD EPYC).", "Together these used 7.5 vCPU-hours."]}}